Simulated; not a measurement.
{"film": "amorphous In–Ga–Zn oxide (In:Ga:Zn = 10:1:1)", "defect": "an oxygen vacancy", "method": "Plane-wave PAW DFT in VASP 6.6.1, with the potentials In_d, Ga_d_GW, Zn, O and H, at 450 eV, in a periodic amorphous cell of about 72 metal atoms, made self-consistent at the one k-point (¼, ¼, ¼). Each run begins with a rough one in PBEsol, which in a charged cell gives a BRMIX warning, as it starts from neutral atoms. Every run is a single point at a structure that r²SCAN relaxed in our DFT code, in a cell that a learned potential had quenched. A defect's structure is a minimum from a search about one site. It needn't be the lowest there, nor its charge the stable one. The cell has one defect for about 100 O, and a uniform background cancels any charge. Its O are matched to the perfect film's by the least movement, which also names any vacant site, and a distance from the defect is from the nearest of that site and its H. r²SCAN and LAK are meta-GGAs, and HSE06 is a screened hybrid. A quadrupole coupling, as NMR sees it, is C_Q = eQV_zz/h, where V_zz is the largest principal value in size of the electric field gradient at the nucleus, with the atoms at rest and no spin. η is that tensor's asymmetry, from 0 to 1, and near 1 the sign of C_Q means little. Q is 2.85783 for ²H, −25.58 for ¹⁷O, 772 for ¹¹⁵In, 107 for ⁷¹Ga and 122 for ⁶⁷Zn, in mb (Pyykkö, Mol. Phys. 116, 1328, 2018), the last good to 8%. The cores are frozen, so their polarisation is left out. The atoms described are any H, any hydroxyl's O, the nearest metal to any H on metal and, where electrons are trapped, the nearby metal or pair of metals whose spheres gain most s electrons in r²SCAN. Beside an H, those must also match the metals that hold the electrons in our DFT code. If that leaves no O or no metal, the most changed one is added, which is that within 4 Å whose 1s level the defect moves most, up or down. In, Ga and Zn count as bonded to O within 2.65, 2.35 and 2.5 Å, and to H within 2.45, 2.2 and 2.25, and H to O within 1.3.", "film's_making": "The film is modelled by 7 cubic, periodic and stoichiometric cells of 177 atoms, with no surface and no hydrogen of their own. A learned potential cooled each from a melt, at 30 K/ps from 1,900 to 700 K, at no pressure. Most compositions were cooled more slowly, but those like this one then tend to crystallise. 1 more of this film's cells was dropped for beginning to crystallise. r²SCAN relaxed the cells to zero pressure, though a cube keeps a shear stress of about 1 GPa, and aged them: it put a vacancy (neutral, and +2) or a proton at each O, or a hydride beside each metal atom, relaxed, undid that and relaxed again, and kept any form that was over 0.04 eV lower with no O–O or metal–metal bond. A wider search can still find lower ones. A sputtered or ALD film isn't made so, and its structure may differ.", "known_errors": "Against PySCF's r²SCAN with all electrons in 11 small molecules, the gradients at In, Ga and Zn were on average 10 to 12% too small with the usual potentials, and 2 to 4% with semicore ones, which free the next s and p shells. With either they were about 4% too small at O, and 3% too large at H. In four cells of amorphous InGaZnO₄, semicore potentials raised In's by 10%, Ga's by 9% and Zn's by 4%. No value here is corrected for that. In five defects' cells with the usual potentials, a cutoff of 600 eV or four k-points moved an element's in r²SCAN by under 1% on average. No larger cell was tried, and no second code has repeated a film.", "lab_check": "Against seven measured couplings of Zn, Ga and O in crystalline oxides and hydroxides, r²SCAN's median miss was 20%, which misses our bar of 15%, LAK's 20% and HSE06's 18%. r²SCAN's were 20 to 26% too small at three Ga, 43% at the one Zn, and up to 17% too large at three O. With semicore potentials, which we tried afterwards, its median miss was 18%. We found none at In or H, or in a film.", "series": "Quadrupole couplings: oxygen vacancies in amorphous In–Ga–Zn oxide (In:Ga:Zn = 10:1:1)", "cell": {"name": "cell 7, site 116", "atoms_with_no_defect": "In60 Ga6 Zn6 O105", "side_Å": 13.43, "film's_density_g/cm³": 6.57}, "charge": "0", "metals_about_the_vacant_site_in_the_perfect_film": "In3Ga", "atoms_within_4_Å_of_the_defect_or_described_below,_by_their_numbers_in_this_cell,_xyz_in_Å": "the vacant site: 0.00 0.00 0.00; Ga 62: -0.19 1.31 0.70; In 32: -1.98 -0.33 -0.84; In 16: 1.11 -0.19 -1.87; O 87: 1.42 -1.96 -0.78; O 81: 1.54 1.87 1.40; In 51: 0.27 -2.70 0.76; O 156: -1.65 -2.29 -0.13; O 168: -0.96 -0.46 -2.67; O 74: -0.85 1.21 2.47; O 104: -0.62 3.09 0.21; O 96: -3.02 1.40 -0.40; O 139: -0.98 -1.89 2.60; O 160: 0.80 1.68 -2.84; O 77: 3.14 0.58 -1.60; In 22: 3.25 1.59 0.25; Zn 71: -2.63 -2.28 1.58", "about_this_form": ["This form is a minimum in r²SCAN, but not in HSE06. Relaxing it in HSE06 in our DFT code led to another structure, with a move of 0.5 Å. All values here, HSE06's included, are at r²SCAN's structure.", "In r²SCAN this form's highest filled level lies 0.3 to 0.7 eV under the conduction edge. ", "The film doesn't go back once this defect is undone, so its changes include a lasting rearrangement."], "nuclei": [{"nucleus": "¹⁷O of atom 87", "is": "the most changed O within 4 Å", "neighbours_(and_how_many_O_each_metal_has)": "In at 2.06 Å (5 O), In at 2.10 Å (5 O), In at 2.17 Å (5 O)", "from_the_defect_Å": 2.54, "in_the_perfect_film": "In at 2.05 Å (5 O), In at 2.11 Å (5 O), In at 2.12 Å (6 O)", "moved_from_there_Å": 0.19, "in_the_perfect_film_in_r²SCAN": {"C_Q_MHz": -5.06, "η": 0.85}, "C_Q_MHz": {"r²SCAN": 5.83, "LAK": 5.36, "HSE06": 6.13}, "η": {"r²SCAN": 0.7, "LAK": 0.73, "HSE06": 0.72}}, {"nucleus": "⁷¹Ga of atom 62", "is": "a metal with a share of the trapped electrons", "neighbours": "O at 1.89, 1.89 and 1.95 Å; nearest metal In at 2.88 Å", "from_the_defect_Å": 1.5, "in_the_perfect_film": "O at 1.84, 1.85, 1.86, 2.01 and 2.21 Å; nearest metal In at 3.06 Å", "moved_from_there_Å": 0.36, "s_electrons_gained_in_r²SCAN": 0.13, "in_the_perfect_film_in_r²SCAN": {"C_Q_MHz": 19.2, "η": 0.71}, "C_Q_MHz": {"r²SCAN": 15.6, "LAK": -16.7, "HSE06": 16.4}, "η": {"r²SCAN": 0.91, "LAK": 0.99, "HSE06": 0.94}}], "other_atoms_within_4_Å": {"columns": "the atom (and its neighbours), its distance from the defect in Å, C_Q in MHz in the perfect film in r²SCAN, the same here in r²SCAN, LAK and HSE06, and η here in r²SCAN", "rows": ["In 32 (4 O, was 5 O) 2.18 220 205 204 217 0.57", "In 16 (5 O, was 6 O) 2.18 -166 -202 -200 -216 0.88", "O 81 (In3Ga) 2.80 -2.74 2.31 2.18 2.32 0.68", "In 51 (5 O) 2.82 285 198 196 210 0.98", "O 156 (In3Zn) 2.82 1.27 -1.20 -1.07 -1.29 0.69", "O 168 (In3Zn) 2.88 3.04 -3.02 -2.74 -3.23 0.94", "O 74 (In3Ga) 2.88 -2.24 -2.38 -2.22 -2.45 0.26", "O 104 (In2Ga) 3.16 4.71 5.00 4.57 5.32 0.08", "O 96 (In4, was In3Ga) 3.35 1.73 2.23 2.15 2.29 0.76", "O 139 (In2GaZn) 3.37 -1.18 2.03 1.74 2.24 0.39", "O 160 (In2Zn) 3.39 3.43 3.72 3.39 3.94 0.42", "O 77 (In4) 3.57 -1.01 0.47 0.47 -0.54 0.91", "In 22 (5 O) 3.62 162 160 157 169 0.69", "Zn 71 (4 O) 3.82 30.3 25.8 26.3 26.4 0.79"]}, "run_times": ["r²SCAN ground state, with core levels and field gradients, in VASP, 2 runs (176 to 177 atoms): 795 to 959 s each on 16 vCPUs (AMD EPYC).", "LAK ground state, with core levels and field gradients, in VASP (176 atoms): 999 s on 16 vCPUs (AMD EPYC).", "HSE06 ground state, with core levels and field gradients, in VASP (176 atoms): 3,938 s on 16 vCPUs (AMD EPYC)."]}